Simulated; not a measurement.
{"formula": "Sr3IrZn2", "space_group": "Pnma", "property": "plasma frequency and Fermi velocity", "method": {"name": "r²SCAN", "program": "The DFT code and BoltzTraP2 26.3.1", "known_error": "In our tests on 28 metals, its plasma frequencies missed the measured ones by 13% in the median and were mostly too high, most of all in the magnets Fe and FeSn, at 1.7 and 2.6 times the measured."}, "notes": ["BoltzTraP2 interpolated the bands from 951 irreducible k-points. The sums over the Fermi surface are at 300 K, without spin–orbit coupling. The plasma frequency is Drude's, unscreened. All electrons are taken to have one mean free path λ, which isn't calculated. Correlations that make electrons heavier are left out."], "values": {"plasma_frequency_eV": 1.91, "rms_fermi_velocity_1e5_m_per_s": 2.59, "resistivity_times_mean_free_path_1e-16_ohm_m2": 37.9, "lowest_plasma_frequency_eV": 1.56, "highest_plasma_frequency_eV": 2.46, "resistivity_times_mean_free_path_along_best_axis_1e-16_ohm_m2": 24.8, "resistivity_times_mean_free_path_along_worst_axis_1e-16_ohm_m2": 52.5}, "structure": {"cell": {"a": 12.685, "b": 4.38, "c": 12.986}, "sites": [["Sr", "4c", 0.0618, 0.25, 0.1276], ["Sr", "4c", 0.2164, 0.25, 0.7933], ["Sr", "4c", 0.3893, 0.25, 0.0488], ["Ir", "4c", 0.1265, 0.25, 0.3673], ["Zn", "4c", 0.289, 0.25, 0.4792], ["Zn", "4c", 0.4619, 0.25, 0.8164]], "relaxed_in": "r²SCAN", "starting_structure": "a calculated one from the Alexandria database"}, "ground_state": {"method": "r²SCAN", "program": "dft", "energy_above_hull_meV_per_atom": 0, "magnetic_order": "none"}, "notes_on_the_results": {"notes": ["The plasma frequency is 2.46 eV along b, 1.56 along a and 1.56 along c, with a root mean square of 1.91. On their own k-mesh, these sums have 0.62 states per eV and atom at the Fermi level.", "The resistivity times λ is 24.8 × 10⁻¹⁶ Ω m² along b, 50.6 along c and 52.5 along a, with a harmonic mean of 37.9."]}, "run_times": {"this_property": ["r²SCAN single point with band energies, 9 runs (24 atoms, 81 k-points): from 18 s (bands at 28 k-points) to 3.2 min (bands at 951 k-points) on 16 vCPUs (AMD EPYC), summing to 13 min.", "BoltzTraP2, band interpolation and Boltzmann transport, 5 runs (24 atoms): from 2 s (14 bands, 144 irreducible k-points) to 8 s (14 bands, 951 irreducible k-points) on 4 vCPUs (AMD EPYC), summing to 20 s.", "Together these used 3.5 vCPU-hours."]}}